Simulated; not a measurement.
{"formula": "BaCu2F6", "space_group": "C2/m", "property": "relaxed structure and formation energy", "method": {"name": "r²SCAN+U (U = 3 eV on Cu)", "program": "dft", "known_error": "On oxides, oxysalts and halides of mono- and divalent Cu in our tests, each left out of the fit of its elements' energies, it missed measured formation enthalpies by 0.02 eV per atom on average. Its competing phases and elements may have used one too. Put on one zero, their energies agreed within 0.13 meV per atom in nine of ten, but about one magnetic run in fifty ended in another state."}, "notes": ["A learned potential took the relaxation's first steps, and DFT finished it. No distortion of lower symmetry was looked for, except any that an order of spins or orbitals brings, so the crystal may be unstable against one.", "The hull is built from a list of measured and predicted phases of these elements, in the same method. Most of those were relaxed by a learned potential and then loosely by DFT, which in a few left the potential's cell as it was.", "The energies of the metals with a U, and of O₂, F₂ and Cl₂, each have a shift that is fitted to measured formation enthalpies.", "A label such as F1 counts that element's sites, in the structure's order.", "The formation energy is relative to bcc Ba, Cu's fitted energy and F₂'s fitted energy.", "Its gap is called direct or indirect in the zone of the magnetic cell, which is twice as large as the crystal's primitive cell and folds its bands.", "In our tests on five chlorides and bromides, the gap in r²SCAN with a U was up to 1.5 eV too narrow. We have tested no fluoride, whose gap may be several eV too narrow.", "r²SCAN+U can choose the wrong magnetic order, or give one to a crystal that really has none.", "With a U, an order of the d orbitals can distort a crystal far more than it really does."], "caution": "Some of these results are doubtful; see the notes after them.", "values": {"formation_energy_eV_per_atom": -2.641, "energy_above_hull_meV_per_atom": 38, "band_gap_eV": 3.02, "gap_is_direct": true, "least_direct_gap_eV": 3.02, "density_g_per_cm3": 4.48, "volume_Å3_per_atom": 15.59, "magnetic_order": "antiferromagnetic", "kind_of_order_is_decided_in_this_method": true, "net_moment_μB_per_formula_unit": 0.0, "dimensions_of_bonding": 3, "is_polar": false, "nearest_neighbours_Å": {"Cu–F": 1.9, "Ba–F": 2.6}, "neighbours": {"Ba": "6 F (4 at 2.60 and 2 at 2.64 Å) [BaF₆ octahedron, angles 83 to 97°]", "Cu": "6 F (2 at 1.90, 2 at 1.95 and 2 at 2.28 Å) [CuF₆ octahedron, uneven bonds, angles 80 to 97°]", "F1": "2 Cu at 1.95 Å (100° apart) and 1 Ba at 2.64 Å", "F2": "2 Cu at 1.90 and 2.28 Å (99° apart) and 1 Ba at 2.60 Å"}, "shortest_distances_of_other_pairs_Å": {"Cu–Cu": 2.98}, "lowest_mixture_of_other_formulas": [{"formula": "Ba6Cu11F34", "space_group": "P-1", "share_of_atoms": 0.708, "formation_energy_eV_per_atom": -2.725, "structure_is_from": "the Materials Project"}, {"formula": "Ba2Cu5F14", "space_group": "C2/c", "share_of_atoms": 0.292, "formation_energy_eV_per_atom": -2.567, "structure_is_from": "the Materials Project"}], "energy_above_that_mixture_meV_per_atom": 38}, "structure": {"cell": {"a": 5.65, "b": 8.931, "c": 5.573, "beta": 93.96}, "sites": [["Ba", "2a", 0, 0, 0], ["Cu", "4h", 0, 0.3329, 0.5], ["F", "4i", 0.3821, 0, 0.3002], ["F", "8j", 0.1662, 0.1924, 0.7056]], "relaxed_in": "r²SCAN+U (U = 3 eV on Cu)", "before_relaxation": {"source": "a calculated one from the Alexandria database", "space_group": "P-31m", "cell": {"a": 5.486, "c": 5.483}, "sites": [["Ba", "1a", 0, 0, 0], ["Cu", "2d", "1/3", "2/3", 0.5], ["F", "6k", 0.3808, 0, 0.2961]]}}, "notes_on_the_results": {"notes": ["The crystal's relaxation began in space group P-31m with 9 atoms in the primitive cell, and didn't keep that symmetry.", "Through its 6 F, Ba shares corners with 12 Cu. Through its 6 F, Cu shares edges with 3 Cu, and corners with 6 Ba.", "No other structure of this formula was found to lie lower.", "Occupations of the d shells' natural orbitals, out of 1 for each spin, with U = 3 eV on Cu: Cu, majority 1.00 × 2, 0.99 × 3 and minority 1.00 × 3, 0.99, 0.21.", "The electrons with a U may settle in several states, and this is the lowest that a search found in this cell. The orbitals with a U have less symmetry than the starting structure, and the atoms were free to follow."]}, "run_times": {"relaxation_and_ground_state": ["The learned potential PET-MAD, first guess at the structure, which DFT may not use (9 atoms): 15 s on 4 vCPUs (AMD EPYC).", "r²SCAN+U single point (9 atoms, 81 k-points, spin-polarised): 20 s on 4 vCPUs (AMD EPYC).", "r²SCAN+U search for the lowest filling of the orbitals, 3 runs (spin-polarised, light settings): from 10 s (18 atoms, 8 k-points) to 83 s (9 atoms, 3×3×3 k-mesh) on 4 vCPUs (AMD EPYC), summing to 2.7 min.", "r²SCAN+U single point, 18 runs: from 7 s (9 atoms, 64 k-points, light settings) to 35 s (9 atoms, 81 k-points, spin-polarised) on 4 vCPUs (AMD EPYC), summing to 5.5 min.", "r²SCAN+U single point, 6 runs (spin-polarised): from 9 s (18 atoms, 32 k-points, light settings) to 17 s (18 atoms, 144 k-points) on 16 vCPUs (AMD EPYC), summing to 70 s.", "r²SCAN+U relaxation (9 atoms, 81 k-points, spin-polarised, 9 steps): 44 s on 4 vCPUs (AMD EPYC).", "r²SCAN+U relaxation, 2 runs (spin-polarised): 13 s (9 atoms, 60 k-points, 9 steps) and 45 s (18 atoms, 144 k-points, 5 steps) on 16 vCPUs (AMD EPYC).", "r²SCAN+U single point with band energies, 2 runs (18 atoms, 144 k-points, spin-polarised): 26 s (bands at 31 k-points) and 41 s (bands at 94 k-points) on 16 vCPUs (AMD EPYC).", "Together these used 90 vCPU-minutes."]}}